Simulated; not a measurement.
{"formula": "NiPtTeO6", "space_group": "P4_2nm", "property": "band gap and magnetic moments under pressure", "method": {"name": "r²SCAN+U (U = 2.4 eV on Ni), from cells of slightly less and more volume with the shape and atoms relaxed, at 0 K", "program": "dft", "known_error": "In our tests of r²SCAN on nine mostly stiff crystals without moments, the gap's dE/d ln V was on average 1.0 eV from the measured one and its dE/dP 7 meV per GPa, though a soft crystal's error per GPa can be many times that, and those tests say nothing of a magnet's slopes."}, "notes": ["The slopes leave out spin–orbit coupling, which can change them.", "The remaining notes are on the crystal's structure and ground state.", "In our tests on oxides of divalent Mn or Ni, the gap in r²SCAN with a U was mostly too narrow, by up to 1.8 eV.", "r²SCAN+U can choose the wrong magnetic order, or give one to a crystal that really has none."], "values": {"gap_slope_with_pressure_meV_per_GPa": 28.2, "gap_slope_with_log_volume_eV": -5.99, "least_direct_gap_slope_with_log_volume_eV": -5.99, "log_moment_slope_with_log_volume": 0.02, "hydrostatic_bulk_modulus_GPa": 212}, "structure": {"cell": {"a": 4.589, "c": 9.258}, "sites": [["Ni", "2a", 0, 0, 0], ["Pt", "2a", 0, 0, 0.3331], ["Te", "2a", 0, 0, 0.6684], ["O", "4c", 0.1898, 0.1898, 0.5045], ["O", "4c", 0.192, 0.192, 0.8293], ["O", "4c", 0.1992, 0.1992, 0.1665]], "relaxed_in": "r²SCAN+U (U = 2.4 eV on Ni)", "starting_structure": "a calculated one from the Alexandria database"}, "ground_state": {"method": "r²SCAN+U", "program": "dft", "energy_above_hull_meV_per_atom": 0, "band_gap_eV": 1.02, "band_gap_with_spin_orbit_eV": 1.05, "magnetic_order": "antiferromagnetic"}, "notes_on_the_results": {"notes": ["With 2% less and more volume (steps of 0.02 in ln V), and the shape and atoms relaxed, in the same magnetic order, the pressure changes by +4.45 and −4.03 GPa, which is a bulk modulus of 212 GPa. Each 1% of volume changes a by 0.39% and c by 0.21%.", "The r²SCAN+U gap changes by +122 meV when squeezed and by −117 meV when stretched, so dE/d ln V is −5.99 eV and dE/dP is 28.2 meV per GPa.", "The gap stays direct, so the least direct gap has nearly the same slope.", "The integral of the spin density's size, which is 0.22 μB per atom, changes by −0.04% when squeezed and by +0.05% when stretched, so d ln m/d ln V is 0.02."]}, "run_times": {"this_property": ["r²SCAN+U relaxation in a fixed cell, 7 runs (36 atoms, 108 k-points, spin-polarised): from 2.2 min (3 steps) to 4.3 min (5 steps) on 16 vCPUs (Intel Xeon), summing to 24 min.", "r²SCAN+U single point with band energies, 3 runs (36 atoms, 108 k-points, bands at 47 k-points, spin-polarised): 2.1 to 3.3 min each on 16 vCPUs (Intel Xeon), summing to 7.9 min.", "Together these used 8.5 vCPU-hours."]}}